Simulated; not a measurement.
{"formula": "Y4Pt3Ag", "space_group": "R-3m", "property": "plasma frequency and Fermi velocity", "method": {"name": "r²SCAN", "program": "The DFT code and BoltzTraP2 26.3.1", "known_error": "In our tests on 28 metals, its plasma frequencies missed the measured ones by 13% in the median and were mostly too high, most of all in the magnets Fe and FeSn, at 1.7 and 2.6 times the measured."}, "notes": ["BoltzTraP2 interpolated the bands from 2480 irreducible k-points. The sums over the Fermi surface are at 300 K, without spin–orbit coupling. The plasma frequency is Drude's, unscreened. All electrons are taken to have one mean free path λ, which isn't calculated. Correlations that make electrons heavier are left out.", "The remaining notes are on the crystal's structure and ground state.", "The crystal lies 50 meV per atom above another structure of this formula, one built by analogy with a form of Gd₄Pt₃Ag, in space group Pm."], "structure": {"cell": {"a": 4.965, "c": 24.398}, "sites": [["Y", "6c", 0, 0, 0.1219], ["Y", "6c", 0, 0, 0.3719], ["Pt", "3a", 0, 0, 0], ["Pt", "6c", 0, 0, 0.2454], ["Ag", "3b", 0, 0, 0.5]], "relaxed_in": "r²SCAN", "starting_structure": "a calculated one from the Alexandria database"}, "values": {"plasma_frequency_eV": 5.04, "rms_fermi_velocity_1e5_m_per_s": 5.93, "resistivity_times_mean_free_path_1e-16_ohm_m2": 12.1, "lowest_plasma_frequency_eV": 4.8, "highest_plasma_frequency_eV": 5.15, "resistivity_times_mean_free_path_along_best_axis_1e-16_ohm_m2": 11.5, "resistivity_times_mean_free_path_along_worst_axis_1e-16_ohm_m2": 13.3}, "ground_state": {"method": "r²SCAN", "program": "dft", "energy_above_hull_meV_per_atom": 50, "magnetic_order": "none"}, "notes_on_the_results": {"notes": ["The plasma frequency is 5.15 eV in the ab plane and 4.80 along c, with a root mean square of 5.04. On their own k-mesh, these sums have 0.60 states per eV and atom at the Fermi level.", "The resistivity times λ is 11.5 × 10⁻¹⁶ Ω m² in the ab plane and 13.3 along c, with a harmonic mean of 12.1."]}, "run_times": {"this_property": ["r²SCAN single point with band energies, 2 runs (8 atoms, 256 k-points): 20 s (bands at 58 k-points) and 22 s (bands at 132 k-points) on 4 vCPUs (Intel Xeon).", "r²SCAN single point with band energies, 8 runs (8 atoms, 256 k-points): from 7 s (bands at 320 k-points) to 40 s (bands at 1,240 k-points) on 16 vCPUs, summing to 3.0 min.", "BoltzTraP2, band interpolation and Boltzmann transport, 5 runs (8 atoms, 5 bands): from 5 s (58 irreducible k-points) to 36 s (2,480 irreducible k-points) on 4 vCPUs (Intel Xeon), summing to 61 s.", "Together these used 55 vCPU-minutes."]}}